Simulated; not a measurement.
{"formula": "KCuNpS3", "space_group": "Cmcm", "property": "surface energy and band edges", "of": {"face": "(0 0 1)", "terminations": ["KCuS, with S at 1.91 Å beneath it as cut", "S, with Np at 0.66 Å beneath it as cut"]}, "method": {"name": "r²SCAN on a slab", "program": "dft", "known_error": "Magnets with a gap are untested, and on ten faces of other crystals ionisation energies were on average 0.8 eV too low in r²SCAN and 0.4 eV off in HSE06, and up to 1.7 and 1.1 too low."}, "notes": ["The slab was started in the crystal's magnetic order, and no other was tried at the face.", "Its f electrons can settle in other orbitals than the crystal's, which isn't checked directly. In our tests that moved a metal's surface energy by about 0.1 J/m², and made an oxide's far too high.", "The band edges are the crystal's own, and leave out the face's states in the gap, which either side may hold.", "The moments are sizes, for each element's outermost atoms, however deep those lie. Each is within a sphere whose radius is about 0.4 of its atom's shortest bond, so a change in that bond at the face changes the value by that alone.", "The cut breaks 10.8 K–S (3.33 to 3.65 Å), 3.6 Cu–S (2.29 Å) and 3.6 Np–S (2.71 Å) bonds per nm², besides 7.2 Cu–Np (3.29 Å) contacts, for the two new faces together.", "The slab's two sides differ, so its energy and stress are their means, and any pair of numbers is in the order of the terminations.", "The slab's atoms weren't shaken in DFT, so any distortion that orders the orbitals at the face may have been missed. In our tests with a U on six faces whose ions have a choice of orbitals, shaking lowered two surface energies, by 12 and 23%.", "The slab is bare and stoichiometric. A learned potential (PET-OMat) chose its cut and starting positions, from which r²SCAN relaxed it, with its middle held. A reconstruction may have been missed.", "The remaining notes are on the crystal's structure and ground state.", "A partly filled 5f shell has several states in r²SCAN, and a calculation can end in one that is up to 0.1 eV per atom above the lowest, with another gap and another ranking of the magnetic orders.", "The ground state's moments on neptunium are the spins alone, without the orbital moments that spin–orbit coupling brings. The real moments on neptunium, and their order, may be quite different, or they may vanish.", "r²SCAN puts the filled 5f levels of neptunium too high and the empty ones too low, so the real gap may be much wider than r²SCAN's.", "r²SCAN can choose the wrong magnetic order, or give one to a crystal that really has none."], "caution": "Some of these results are doubtful; see the notes after them.", "structure": {"cell": {"a": 3.982, "b": 13.916, "c": 10.31}, "sites": [["K", "4c", 0, 0.2569, 0.25], ["Cu", "4c", 0, 0.5329, 0.25], ["Np", "4a", 0, 0, 0], ["S", "4c", 0, 0.939, 0.25], ["S", "8f", 0, 0.3768, 0.5644]], "relaxed_in": "r²SCAN", "starting_structure": "a measured one from the Crystallography Open Database", "slab": {"atoms": 36, "thickness_A": 30.9, "surface_cell": {"a": 3.98, "b": 7.24, "gamma": 74.0}}}, "values": {"mean_surface_energy_J_per_m2": 0.65, "ionisation_energy_eV": [4.55, 5.31], "electron_affinity_eV": [3.61, 4.37], "empty_surface_states_below_conduction_bottom_eV": 0.13, "mean_tensile_surface_stress_averaged_over_directions_N_per_m": -0.2, "outer_atoms_move_out_from_slab_middle_A": [{"K": -0.43, "Cu": -0.23, "S": 0.04}, {"S": 0.0}], "moment_within_spheres_of_topmost_atoms_μB": [{"Np": 2.99}, {"Np": 2.92}], "their_moment_within_spheres_in_the_crystal_μB": [{"Np": 2.98}, {"Np": 2.98}]}, "ground_state": {"method": "r²SCAN", "program": "dft", "energy_above_hull_meV_per_atom": 0, "magnetic_order": "ferromagnetic", "kind_of_order_is_decided_in_this_method": false}, "notes_on_the_results": {"notes": ["A calculation of the band edges in HSE06 failed.", "The final run, on a finer mesh than the relaxation's, leaves forces of up to 0.16 eV/Å, so the moves are rough.", "The values leave out spin–orbit coupling, which takes the crystal's gap from 0.93 to 0.85 eV, and can move both band edges.", "Another cut of this face, which the learned potential puts about as low or lower, wasn't calculated to the end or failed a check.", "The remaining notes are on the crystal's structure and ground state.", "The magnetic order is undecided, since the states that were compared may fill their orbitals differently.", "An earlier run with moments ended about 31 meV per atom below the ground state that is given, in a state of the electrons that the final runs didn't find again. So the crystal's energy is probably too high by about that, and the differences between its magnetic orders are in doubt."]}, "run_times": {"this_property": ["The learned potential PET-OMat, first guess at the structure, which DFT may not use (12 atoms): 10 s on 4 vCPUs (AMD EPYC).", "The learned potential PET-OMat, screening and relaxations of candidate slabs, 3 runs (at most 96 atoms): from 44 s (1 face) to 5.4 min (14 faces) on 16 vCPUs (AMD EPYC), summing to 7.0 min.", "r²SCAN relaxation in a fixed cell, 9 runs (spin-polarised, cell with vacuum): from 4.7 min (24 atoms, 18 k-points, 4 steps) to 67 min (48 atoms, 30 k-points, 4 steps) on 16 vCPUs (AMD EPYC), summing to 3.3 h.", "r²SCAN relaxation in a fixed cell (36 atoms, 12 k-points, spin-polarised, cell with vacuum, 6 steps): 55 min on 32 vCPUs (AMD EPYC).", "r²SCAN single point, 11 runs (spin-polarised): from 2.1 min (24 atoms, 24 k-points, cell with vacuum) to 90 min (48 atoms, 56 k-points, cell with vacuum) on 16 vCPUs, summing to 3.3 h.", "r²SCAN single point, 4 runs (spin-polarised): from 2.4 min (12 atoms, 120 k-points) to 5.7 min (24 atoms, 10 k-points, cell with vacuum) on 4 vCPUs (AMD EPYC), summing to 16 min.", "r²SCAN single point (36 atoms, 56 k-points, spin-polarised, cell with vacuum): 37 min on 32 vCPUs (Intel Xeon).", "r²SCAN single point with band energies, 3 runs (36 atoms, spin-polarised, cell with vacuum): from 5.0 min to 21 min (both of those: 24 k-points, bands at 21 k-points) on 16 vCPUs (AMD EPYC), summing to 45 min.", "r²SCAN single point with band energies, 2 runs (12 atoms, bands at 1 k-point, spin-polarised): 57 s (24 k-points) and 5.6 min (96 k-points) on 4 vCPUs (AMD EPYC).", "HSE06 single point with band energies, 2 runs (12 atoms, 24 k-points, bands at 3 k-points, spin-polarised): 4.9 to 5.0 min each on 16 vCPUs (AMD EPYC).", "PBEsol+U single point, 2 runs (12 atoms, 12 k-points, spin-polarised): 11 to 27 s each on 4 vCPUs (AMD EPYC).", "PBEsol+U search for the lowest filling of the orbitals (12 atoms, 12 k-points, spin-polarised, light settings): 2.3 min on 4 vCPUs (AMD EPYC).", "HSE06 single point, with its SCF unconverged, 6 runs (24 atoms, spin-polarised, cell with vacuum): from 3.5 min (15 k-points) to 6.9 min (10 k-points) on 16 vCPUs (AMD EPYC), summing to 31 min.", "r²SCAN relaxation in a fixed cell, with its SCF unconverged (36 atoms, 12 k-points, spin-polarised, cell with vacuum, 4 steps): 20 min on 16 vCPUs (AMD EPYC).", "r²SCAN single point, with its SCF unconverged (36 atoms, 56 k-points, spin-polarised, cell with vacuum): 29 min on 16 vCPUs (AMD EPYC).", "Together these used 193 vCPU-hours.", "These runs were for 5 cuts of its faces together."]}}